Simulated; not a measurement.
{"fragment": "CHNH", "formula": "CH2N", "face": "NbSi₂(10-12)", "about": "Part of a network of reactions for the thermal atomic layer deposition of NbSi2 on itself. The slab was cut from the crystal at rev-vdW-DF2's lattice (a = 4.810, c = 6.607 Å), and is 7.6 Å thick, with its lowest 52% of atoms held and Si outermost. In rev-vdW-DF2 it had the lowest surface energy, by only 1 to 3%, of 24 endings of 6 low-index faces that aren't polar, each in its smallest cell, at chemical potentials midway between those of the film's equilibria with its two neighbouring solids. In rev-vdW-DF2's tests of this slab with Cl, CO and an adatom, a finer k-mesh than the energies' moved an energy of adsorption by up to 0.006 eV (0.5%), a wider cell (where the site was the same) by 0.01 eV (1.0%), and more held layers by 0.03 eV (2.5%), where the percentages are of those energies' mean size.", "method": "Plane-wave PAW DFT. rev-vdW-DF2 made the structures and vibrations, from starts that learned potentials proposed, and r²SCAN+rVV10, optB88-vdW and RPBE are single points on those structures. optB88-vdW is close kin to rev-vdW-DF2, so their agreement shows little, and RPBE has no dispersion, so it binds large fragments too weakly. A star marks what is adsorbed. Each fragment is alone in its cell on a clean face, where a film that grows is crowded and rough. Energies are electronic, with no zero-point energy unless they say so. The slab is Nb27Si60, with its lowest 45 atoms held, in a cell of 1.53 nm² by 22.5 Å, with a dipole correction. Its k-mesh is 2×2 shifted for structures and 3×3 shifted for energies, which are extrapolated from a Gaussian smearing of 0.2 eV. Each energy had a search for lower electronic states. rev-vdW-DF2's also tested for a magnet, and the other methods have spin only where it found one. Free molecules and solids were relaxed in rev-vdW-DF2 too, in cells and meshes of their own, and each method has one cutoff for them and the slab. Atoms count as bonded within 1.22 times the sum of their covalent radii plus 0.1 Å, and hollows of different stacking aren't told apart. Wavenumbers are with the slab held still, so by the reduced mass the stretch of a bond to one of its atoms is too low, by up to about half where that atom is much the lighter.", "search": "The learned potential PET-MAD relaxed 40 starts, which were made by docking it at random sites. It then tried 16 changes to the lowest. Another learned potential relaxed 96 more starts. DFT relaxed 4 of the proposed structures.", "known_errors": ["Against 9 binding energies of H, O and small molecules on Ru, Rh and Ir, derived from measurements, the mean absolute error was 0.33 eV (29% of the mean size) in rev-vdW-DF2, 0.49 (43%) in r²SCAN+rVV10, 0.33 (29%) in optB88-vdW and 0.29 (25%) in RPBE. In rev-vdW-DF2, all of them were too strong. RPBE's error is mostly that of NH₃ and two alkanes, which it binds too weakly or not at all. In rev-vdW-DF2, 7 differences between them of over 0.2 eV (0.61 on average) were 25% off, and 100% had the right sign. So rev-vdW-DF2 missed our pass mark (0.2 eV and 25%, with differences under 50% off and 85% right in sign). Trends between faces are barely tested. No measured case had a halogen, a precursor or a large ligand, or was on Mo or a compound.", "A random 75 early fragments were searched again, about three times as hard and from another seed. In rev-vdW-DF2 that found a state over 0.1 eV lower (3% of a mean formation energy) in 6 of them, by at most 0.8 eV. The larger ones among them had had about 50 to 65 starts on PET-MAD, where later ones have 112."], "formation_energy_eV": {"reaction": "CH4(g) + NH3(g) → CHNH* + 2.5 H2(g)", "rev-vdW-DF2": 0.87, "r²SCAN+rVV10": 1.09, "optB88-vdW": 0.85, "RPBE": 1.68, "range": "0.83 eV, 74% of their mean size (0.24 eV without RPBE)", "signs": "agree"}, "in_rev-vdW-DF2": {"bonded": "C to 1 Nb and 1 Si; N to 1 Nb and 1 Si", "bonds_to_the_slab_Å": {"C1–Si(s)": [1.85], "C1–Nb(s)": [2.36], "N3–Si(s)": [1.85], "N3–Nb(s)": [2.33]}, "own_bonds_Å": {"C1–H2": 1.09, "C1–N3": 1.39, "N3–H4": 1.02}, "bader_charge_e": -1.48, "bader_charges_e": {"C1": -0.5, "H2": 0.06, "N3": -1.42, "H4": 0.39}, "work_function_eV": {"clean": 4.98, "with_it": 4.65}, "d_band_centre_of_the_bonded_atoms_when_clean_eV": 0.61, "largest_move_of_a_slab_atom_Å": 0.16, "wavenumbers_cm-1": "257 331 386 463 611 655 733 1114 1174 1321 3046 3374", "poses_and_their_eV_above_it_on_the_structures_mesh": [["C to 1 Nb and 1 Si; N to 1 Nb and 1 Si", 0.0], ["C to 1 Nb and 1 Si; N to 1 Nb and 1 Si", 0.07], ["C to 1 Nb and 1 Si; N to 2 Nb", 0.19], ["C to 1 Nb and 1 Si; N to 1 Nb and 1 Si", 0.34]], "structure_Å": "C1 0.00 0.00 0.80; H2 -0.87 0.18 1.44; N3 0.67 -1.20 1.01; H4 0.27 -1.83 1.71; Nb(s) -0.25 -1.33 -1.13; Si(s) 0.70 1.25 -0.36; Si(s) 2.14 -1.88 0.10"}, "run_times": ["a search for a fragment's poses with the learned potential PET-MAD (91 atoms): 196 s on 16 vCPUs (Intel Xeon).", "relaxations with a learned potential, and not DFT (91 atoms): 9 s on one shared H100.", "rev-vdW-DF2 relaxation of a slab, 5 runs (87 to 91 atoms): 33 to 188 s each on 16 vCPUs (AMD EPYC, Intel Xeon).", "rev-vdW-DF2 single point on a slab, with a search for lower electronic states, 3 runs (87 to 91 atoms): 16 to 226 s each on 16 vCPUs (AMD EPYC).", "r²SCAN+rVV10 single point on a slab, with a search for lower electronic states, 2 runs (87 to 91 atoms): 126 to 128 s each on 16 vCPUs (AMD EPYC).", "optB88-vdW single point on a slab, with a search for lower electronic states, 2 runs (87 to 91 atoms): 36 to 62 s each on 16 vCPUs (AMD EPYC, Intel Xeon).", "RPBE single point on a slab, with a search for lower electronic states, 2 runs (87 to 91 atoms): 31 to 42 s each on 16 vCPUs (AMD EPYC).", "rev-vdW-DF2 force constants of an adsorbate by finite differences in the DFT code (91 atoms): 595 s on 16 vCPUs (AMD EPYC)."]}